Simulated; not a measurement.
{"formula": "TlCoScCl6", "space_group": "C2", "property": "refractive index and optical absorption", "method": {"name": "r²SCAN+U+rVV10 by independent particles, moved to HSE06's gap, without excitons, local fields, phonons or spin–orbit coupling", "program": "dft", "known_error": "We have no test on magnets, and in our tests on 54 other crystals with direct gaps over 1.2 eV, it missed the refractive index measured below the gap by 3% on average."}, "notes": ["In a magnet one shift for all transitions is crude, and those within an ion's own shell, which colour many such crystals, are missing. If p, d or f levels of Tl form a band edge, spin–orbit coupling mixes them, which can brighten a weak or forbidden transition, though not one that parity forbids, and can shrink the spread between polarisations.", "The onsets share the error of HSE06's gap. In our tests on 44 magnetic insulators of 3d metals, HSE06 missed the measured gap, mostly an edge of absorption, by 0.7 eV on average, and was usually too wide.", "The remaining notes are on the crystal's structure and ground state.", "The crystal's structure is within 0.1 Å of space group P312.", "In our tests on five chlorides and bromides, the gap in r²SCAN with a U was up to 1.5 eV too narrow.", "r²SCAN+U+rVV10 can choose the wrong magnetic order, or give one to a crystal that really has none.", "With a U, an order of the d orbitals can distort a crystal far more than it really does."], "caution": "The crystal's structure or ground state is in some doubt; see the notes after the results.", "structure": {"cell": {"a": 6.399, "b": 11.118, "c": 6.928, "beta": 90.18}, "sites": [["Tl", "2a", 0, 0, 0], ["Co", "2b", 0, 0.6665, 0.5], ["Sc", "2b", 0, 0.3336, 0.5], ["Cl", "4c", 0.1225, 0.502, 0.7077], ["Cl", "4c", 0.1819, 0.8132, 0.7036], ["Cl", "4c", 0.1892, 0.1849, 0.7051]], "relaxed_in": "r²SCAN+U+rVV10 (U = 2.3 eV on Co)", "starting_structure": "a calculated one from the Alexandria database"}, "values": {"refractive_index_at_long_wavelengths": 1.85, "electronic_permittivity": 3.43, "refractive_index_at_589_nm": 1.9, "refractive_index_at_589_nm_by_polarisation": {"at 4° from a": 1.89, "along b": 1.9, "nearly perpendicular to the ab plane": 1.91}, "birefringence_at_long_wavelengths": 0.01, "birefringence_at_589_nm": 0.012, "abbe_number": 26, "onset_of_direct_absorption_at_1_per_μm_eV": 4.02, "onset_above_band_gap_eV": 0.1, "onset_of_direct_absorption_at_10_per_μm_eV": 4.68, "direct_absorption_at_589_nm_per_μm": 0, "efficiency_of_an_ideal_solar_cell_0.5_μm_thick_by_direct_absorption_percent": 0.0}, "ground_state": {"method": "r²SCAN+U+rVV10", "program": "dft", "energy_above_hull_meV_per_atom": 29, "magnetic_order": "antiferromagnetic", "kind_of_order_is_decided_in_this_method": false}, "notes_on_the_results": {"notes": ["Every transition is moved up by 0.90 eV, which makes the least direct gap 3.92 eV, as in HSE06. That is also its band gap.", "The transition across r²SCAN+U+rVV10's least direct gap is weak: its Kane energy 2|p|²/m is 0.02 eV, as a mean over polarisations. The first transition at that point whose mean Kane energy is 1 eV or more lies 1.74 eV higher.", "Some polarisation reaches 1 per μm at 3.95 eV, and at 4.51 eV all of them do, a spread of 0.56 eV. The first polarisation lies at 20° from c and the last along b, 90° apart. In between, the strongest absorption falls back to 0.91 per μm, at 4.45 eV.", "Up to 11 eV, the mean ε₂, smoothed by 0.1 eV, has peaks of 3.1 at 5.9 eV and 4.9 at 7.6 eV.", "The remaining notes are on the crystal's structure and ground state.", "The crystal's relaxation began in space group P312 with 9 atoms in the primitive cell, and didn't keep that symmetry.", "The magnetic order is undecided, since the lowest states are too close to rank with confidence.", "The gap depends on the order: in r²SCAN+U+rVV10 and on the same k-points, another state, with a net moment of 3.0 μB per formula unit, has a gap that is 0.22 eV narrower."]}, "run_times": {"this_property": ["HSE06 single point with band energies (18 atoms, 12 k-points, bands at 4 k-points, spin-polarised): 2.0 min on 16 vCPUs (Intel Xeon).", "r²SCAN+U+rVV10 single point with independent-particle optics (18 atoms, 80 k-points, 40-point k-mesh for the optics, 191 bands, k·p interpolation between the k-points, spin-polarised): 2.7 min on 16 vCPUs (Intel Xeon).", "r²SCAN+U+rVV10 single point with independent-particle optics (18 atoms, 80 k-points, 1 k-point for the optics, 58 empty bands, spin-polarised): 98 s on 16 vCPUs (Intel Xeon).", "Together these used 1.7 vCPU-hours."]}}